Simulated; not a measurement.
{"formula": "Cu3TaTe4", "space_group": "P-43m", "property": "Raman spectrum", "method": {"name": "harmonic modes at Γ, from force constants by displacements in r²SCAN+rVV10, and Born charges and Raman tensors by perturbation theory in r²SCAN, with Placzek's formula for a powder's areas at 532 nm and 300 K, off resonance", "program": "The DFT code, with our own scripts for the modes, their symmetries and their areas", "known_error": "In our tests on 40 insulators, half of 110 measured Raman lines were met within 1.4%, and nine in ten within 7%; the line of largest area was the one that is measured strongest in 8 of 10 crystals (whose spectra we took from memory), and no efficiency was set against a measured one."}, "notes": ["Strongest means of largest area. Widths aren't calculated, and a narrow line may stand taller.", "Only a few kinds of bond are examined in naming a mode's motion, so it may also stretch others.", "Polar modes are given at their transverse frequencies, with only the Raman area that is scattered within about 15 cm⁻¹ of those. Their longitudinal and oblique waves scatter at other frequencies, and are left out of the lines, the total and the shares.", "The values leave out spin–orbit coupling.", "The remaining notes are on the crystal's structure and ground state.", "r²SCAN+rVV10 puts Cu's and Ag's filled d levels too high, so such a compound's gap is typically 0.6 to 1.1 eV too narrow, and can close."], "caution": "Some of these results are doubtful; see the notes after them.", "values": {"lines_allowed_by_symmetry": 6, "strongest_line_cm-1": 181, "strongest_line_percent_of_area": 60, "strongest_line_efficiency_1e-9_per_cm_per_sr": 8900, "total_efficiency_1e-9_per_cm_per_sr": 15000, "lines": [{"frequency_cm-1": 92, "symmetry": "T2", "area_percent_of_strongest": 27, "kinetic_energy_and_motion": "Te 62%, Ta 23%"}, {"frequency_cm-1": 135, "symmetry": "E", "area_percent_of_strongest": 36, "kinetic_energy_and_motion": "Te 100%"}, {"frequency_cm-1": 139, "symmetry": "T2", "area_percent_of_strongest": 4, "kinetic_energy_and_motion": "Cu 82%, Ta 16%"}, {"frequency_cm-1": 172, "symmetry": "T2", "area_percent_of_strongest": 1, "kinetic_energy_and_motion": "Cu 68%, Te 30%; stretches Cu–Te"}, {"frequency_cm-1": 181, "symmetry": "A1", "area_percent_of_strongest": 100, "kinetic_energy_and_motion": "Te 100%; stretches Ta–Te"}, {"frequency_cm-1": 226, "symmetry": "T2", "area_percent_of_strongest": "<1", "kinetic_energy_and_motion": "Te 48%, Ta 39%; stretches Ta–Te"}], "optical_modes_by_where_symmetry_allows_them": {"Raman": "A1 + E", "Raman and infrared": "4T2", "neither Raman nor infrared": "2T1"}, "mean_electronic_permittivity": 8.85}, "structure": {"cell": {"a": 5.903}, "sites": [["Cu", "3c", 0, 0.5, 0.5], ["Ta", "1b", 0.5, 0.5, 0.5], ["Te", "4e", 0.2409, 0.2409, 0.2409]], "relaxed_in": "r²SCAN+rVV10", "starting_structure": "a calculated one from the Materials Project"}, "ground_state": {"method": "r²SCAN+rVV10", "program": "dft", "energy_above_hull_meV_per_atom": 0, "magnetic_order": "none"}, "notes_on_the_results": {"notes": ["In the vibration at 181 cm⁻¹, with the largest move of an atom taken as 0.1 Å, the first-order changes of length include +0.04 Å for Cu–Te (2.59 Å long) and +0.10 Å for Ta–Te (2.65 Å long).", "With a least direct gap of only 1.75 eV in r²SCAN+rVV10, the Raman strengths are rough, and in our test a gap of 1.2 eV gave ZnO the wrong strongest line. They grow fast as a gap narrows, so any error in the gap shows in them, and a laser of 2.33 eV that is near the real gap, or above it, gives other strengths, by resonance.", "A separate calculation of its harmonic spectrum, by frozen waves, found no imaginary mode at its own wavevectors."]}, "run_times": {"this_property": ["r²SCAN+rVV10 finite-difference Γ-point phonons with their ground state (8 atoms, 5×5×5 k-mesh): 28 s on 16 vCPUs (AMD EPYC).", "r²SCAN DFPT permittivity and Born charges with their ground state (8 atoms, 5×5×5 k-mesh, further k-points of its own for the field's response): 28 s on 4 vCPUs (AMD EPYC).", "r²SCAN DFPT Raman tensors and χ⁽²⁾ with their ground state (8 atoms, 4×4×4 k-mesh, further k-points of its own for the field's response): 34 s on 16 vCPUs (AMD EPYC).", "Together these used 18 vCPU-minutes."]}}